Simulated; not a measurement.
{"material": "amorphous Ta₀.₇Mg₀.₃O₂.₀₅ on monolayer WSe₂", "family": "amorphous insulators on monolayer channels", "design": {"channel": "WSe2", "host": "Ta", "guest": "Mg", "share": 0.3, "nitrogen": 0}, "what": "one periodic stack of amorphous Ta₀.₇Mg₀.₃O₂.₀₅ and monolayer WSe₂, with two interfaces", "formula": "Mg12Ta28W12H8O86Se24", "method": "A stack is periodic, with one perfect trigonal prismatic sheet of 12 formula units between the two faces of a film of the insulator. The film was melted and quenched alone by the learned potential PET-MAD, with every mass set to 25 u, and four hydrogens on each face, which extra anions balance (two H₂O in an oxide). Restraints kept it within 21 Å, the anions apart, and each hydrogen on an anion near its face. That potential, with D3's dispersion, laid the sheet on the film and set the stack's height. Then r²SCAN+rVV10 relaxed its atoms for up to about eight steps at Γ, and r²SCAN at one other k-point lined up the sheet and the film's middle by the potentials at their atoms. The insulator's edges are medians over 6 cells of the glass alone, which PET-MAD quenched and r²SCAN relaxed. They are from PBE0 with 1/ε∞ of exact exchange, in one snapshot of PET-MAD's zero-point and 300 K vibrations. The sheet is cut from the 2H crystal, as r²SCAN+rVV10 relaxes that. Its edges are the free sheet's in HSE06, each moved as spin–orbit coupling moves r²SCAN's. The code is our DFT code, but for the crystal, the spin–orbit shifts and the glass's ε∞, which are VASP's.", "check_against_measurements": {"summary": "This method failed its check, against 20 barriers for holes by photoemission on MoS₂ and WS₂ of one or more layers. A change of insulator was 1.31 eV off (root mean square), where 0.5 was allowed and predicting no change gives 1.28. The values were 1.0 eV off, and the worst, one each of TiO₂ and ZnO, 2.5 eV. Three changes of channel on silica were 0.95 eV off, against 0.57. Six conduction edges by internal photoemission were from 0.4 eV too low to 1.4 eV too high. These figures are from before hydrogen was tethered to the anions in the melt. The channel's gap, which the barrier for electrons subtracts, is unchecked, as are the density, the permittivity and the bonds.", "properties": {}}, "caveats": ["The barriers rest on the dipoles of the film's faces, which the potential and the assumed amount of hydrogen set, and the standard errors leave that out. The potential feels no long-range field, and nothing keeps a film unpolarised. So a stack's barriers are for the film's middle, between faces whose own can differ by 2 eV. An insulator that is grown on a sheet may meet it quite differently, and its screening of the sheet's gap isn't included.", "A stack has a gap if r²SCAN gives it over 0.3 eV at its one k-point. The others are averaged in, and the mean is unsound if they are the majority.", "By our own rule, a cell is partly crystallised if its cations' strongest Bragg peak is over half a perfect crystal's. Glassy ones have 0.15 to 0.4 of it, and some lie between.", "The hybrid's gaps of these glasses can miss those of real films by about 2 eV either way. Silica's is 9.9 eV against a measured 8.9 (Afanas'ev and Stesmans, 2000).", "The quick quench leaves defects in some films, such as molecules of water, or silicon with under four anions."], "this_stack": {"electron_barrier_ev": 0.854, "hole_barrier_ev": 3.349, "r2scan_gap_at_one_k_point_ev": 2.218}, "mean_of_all_stacks": {"electron_barrier_ev": 0.788, "hole_barrier_ev": 3.415, "percent_with_a_gap": 100.0}, "partly_crystallised": false, "strongest_bragg_peak_of_the_cations": 0.219, "closest_pair_across_without_hydrogen": {"atoms": "Se–O", "angstrom": 2.73}, "hydrogens_on_no_anion": 0, "oxygens_with_two_or_more_hydrogens": 1, "quench_ps": 14.1, "structure_from_learned_potential": {"lattice_angstrom": [[11.424, 0.0, 0.0], [-5.712, 9.894, 0.0], [0.0, 0.0, 23.969]], "sites_fractional": [["W", 0.1543, 0.645, 0.0591], ["Se", 0.8213, 0.3125, 0.9897], ["Se", 0.8207, 0.3132, 0.1271], ["W", 0.3214, 0.9809, 0.0586], ["Se", 0.9888, 0.6459, 0.9905], ["Se", 0.9885, 0.6465, 0.1287], ["W", 0.155, 0.147, 0.059], ["Se", 0.8212, 0.8132, 0.9904], ["Se", 0.8217, 0.8127, 0.1288], ["W", 0.321, 0.4794, 0.0587], ["Se", 0.9882, 0.1463, 0.9895], ["Se", 0.9889, 0.1471, 0.1286], ["W", 0.4873, 0.8112, 0.0587], ["Se", 0.1546, 0.4794, 0.9892], ["Se", 0.1548, 0.4793, 0.1285], ["W", 0.488, 0.3145, 0.0579], ["Se", 0.1537, 0.9796, 0.9898], ["Se", 0.1554, 0.9804, 0.1284], ["W", 0.6542, 0.6458, 0.0592], ["Se", 0.3205, 0.3132, 0.9887], ["Se", 0.322, 0.3135, 0.1281], ["W", 0.8231, 0.9801, 0.0593], ["Se", 0.4882, 0.6459, 0.9892], ["Se", 0.4873, 0.6456, 0.1285], ["W", 0.6535, 0.1464, 0.0589], ["Se", 0.3206, 0.8124, 0.9896], ["Se", 0.3213, 0.8129, 0.127], ["W", 0.8215, 0.4805, 0.059], ["Se", 0.4883, 0.1466, 0.9889], ["Se", 0.4875, 0.1492, 0.1269], ["W", 0.9885, 0.8129, 0.0595], ["Se", 0.6563, 0.4812, 0.9892], ["Se", 0.6543, 0.4794, 0.1283], ["W", 0.989, 0.3131, 0.0588], ["Se", 0.6547, 0.9788, 0.9903], ["Se", 0.6549, 0.9788, 0.1277], ["Mg", 0.3079, 0.0318, 0.5549], ["O", 0.9325, 0.4478, 0.7486], ["O", 0.4769, 0.8934, 0.8629], ["Ta", 0.0667, 0.075, 0.7672], ["O", 0.6722, 0.9778, 0.7582], ["Ta", 0.3162, 0.8326, 0.8288], ["O", 0.7949, 0.9625, 0.5144], ["O", 0.846, 0.7016, 0.7752], ["O", 0.2464, 0.2237, 0.785], ["O", 0.8011, 0.1316, 0.4308], ["Ta", 0.0131, 0.8023, 0.8086], ["O", 0.4863, 0.0018, 0.2228], ["O", 0.1865, 0.4398, 0.7655], ["Mg", 0.9532, 0.4429, 0.3093], ["Ta", 0.3194, 0.6673, 0.6365], ["O", 0.1138, 0.8767, 0.3543], ["O", 0.9758, 0.3522, 0.644], ["O", 0.7372, 0.9182, 0.3724], ["O", 0.2969, 0.9894, 0.6438], ["O", 0.3123, 0.884, 0.5036], ["O", 0.9933, 0.3972, 0.3813], ["O", 0.5685, 0.3514, 0.4469], ["O", 0.1344, 0.2159, 0.6948], ["O", 0.5924, 0.5357, 0.3676], ["O", 0.5511, 0.8795, 0.536], ["O", 0.8061, 0.3577, 0.4718], ["O", 0.6462, 0.734, 0.8406], ["O", 0.9426, 0.7399, 0.8815], ["Ta", 0.2963, 0.6502, 0.3373], ["O", 0.3136, 0.4992, 0.6662], ["O", 0.8197, 0.4979, 0.3079], ["O", 0.9059, 0.2917, 0.2556], ["Ta", 0.2197, 0.0756, 0.3555], ["O", 0.5913, 0.1222, 0.6526], ["O", 0.4017, 0.7847, 0.2854], ["Mg", 0.5605, 0.2931, 0.6456], ["O", 0.0242, 0.0174, 0.6112], ["Ta", 0.2094, 0.2752, 0.5076], ["O", 0.1065, 0.9302, 0.742], ["Ta", 0.0192, 0.1694, 0.6338], ["O", 0.4202, 0.2056, 0.8486], ["Ta", 0.7403, 0.924, 0.6987], ["O", 0.4938, 0.2164, 0.5667], ["O", 0.6474, 0.7326, 0.7234], ["Mg", 0.0859, 0.5145, 0.805], ["O", 0.115, 0.2822, 0.5742], ["O", 0.8249, 0.7525, 0.5651], ["O", 0.0941, 0.524, 0.4866], ["O", 0.2296, 0.9259, 0.8607], ["O", 0.3734, 0.3826, 0.5543], ["O", 0.7112, 0.0589, 0.2899], ["Mg", 0.6463, 0.9075, 0.8381], ["Ta", 0.6244, 0.2874, 0.5059], ["O", 0.078, 0.7437, 0.4532], ["O", 0.9653, 0.1666, 0.7806], ["Ta", 0.397, 0.4452, 0.3769], ["O", 0.638, 0.7681, 0.2688], ["O", 0.1933, 0.1088, 0.5146], ["O", 0.5381, 0.1031, 0.4744], ["Ta", 0.674, 0.0362, 0.4948], ["O", 0.4097, 0.3449, 0.6735], ["O", 0.4646, 0.0021, 0.3461], ["O", 0.3549, 0.2768, 0.3508], ["O", 0.9713, 0.366, 0.8576], ["Ta", 0.6499, 0.6329, 0.7833], ["Ta", 0.6646, 0.7453, 0.3414], ["O", 0.3736, 0.917, 0.7607], ["Ta", 0.5618, 0.2684, 0.7951], ["Ta", 0.2938, 0.384, 0.7372], ["O", 0.838, 0.7586, 0.3421], ["O", 0.25, 0.6783, 0.5703], ["O", 0.113, 0.8491, 0.5647], ["O", 0.6927, 0.8445, 0.6275], ["O", 0.7734, 0.4069, 0.6423], ["O", 0.9416, 0.6656, 0.6593], ["O", 0.555, 0.9335, 0.4268], ["Ta", 0.8544, 0.2098, 0.8238], ["Ta", 0.9677, 0.3617, 0.4537], ["O", 0.4731, 0.6621, 0.3694], ["O", 0.698, 0.4704, 0.5385], ["O", 0.1359, 0.5957, 0.3003], ["O", 0.2658, 0.4644, 0.3361], ["O", 0.7006, 0.2468, 0.3609], ["O", 0.2698, 0.6426, 0.8419], ["O", 0.1599, 0.6229, 0.6773], ["Ta", 0.957, 0.7707, 0.4027], ["O", 0.0479, 0.2429, 0.469], ["O", 0.3119, 0.0528, 0.4177], ["O", 0.6018, 0.6603, 0.4983], ["O", 0.456, 0.503, 0.7743], ["O", 0.1109, 0.7078, 0.8041], ["Ta", 0.6646, 0.0739, 0.3619], ["Mg", 0.913, 0.0364, 0.4178], ["O", 0.6487, 0.4523, 0.7913], ["Ta", 0.8128, 0.5955, 0.596], ["Mg", 0.9957, 0.9234, 0.5338], ["O", 0.8311, 0.0969, 0.6519], ["O", 0.4374, 0.8396, 0.6652], ["O", 0.7293, 0.1788, 0.5459], ["Ta", 0.3568, 0.9444, 0.2746], ["O", 0.0165, 0.9748, 0.8324], ["O", 0.0768, 0.0979, 0.3711], ["O", 0.2918, 0.068, 0.2827], ["Mg", 0.7768, 0.228, 0.6239], ["Ta", 0.4493, 0.4787, 0.618], ["O", 0.9578, 0.5847, 0.559], ["O", 0.4691, 0.6528, 0.5961], ["O", 0.8225, 0.5946, 0.4227], ["Ta", 0.3824, 0.9346, 0.4316], ["Ta", 0.1216, 0.7033, 0.5219], ["O", 0.1952, 0.8085, 0.2412], ["Mg", 0.7022, 0.4243, 0.3742], ["Ta", 0.9628, 0.495, 0.6763], ["Mg", 0.5871, 0.9007, 0.2454], ["O", 0.9438, 0.89, 0.4515], ["Ta", 0.4344, 0.0017, 0.6872], ["Mg", 0.6639, 0.5486, 0.4675], ["O", 0.4855, 0.1863, 0.728], ["O", 0.3251, 0.3963, 0.4489], ["O", 0.2905, 0.759, 0.3966], ["Mg", 0.0818, 0.8771, 0.6511], ["Ta", 0.6556, 0.7937, 0.5509], ["O", 0.7886, 0.0731, 0.8732], ["O", 0.6326, 0.5393, 0.6305], ["O", 0.9121, 0.9613, 0.716], ["O", 0.6883, 0.2203, 0.8117], ["H", 0.1546, 0.7162, 0.2571], ["H", 0.8814, 0.3046, 0.2184], ["H", 0.8304, 0.2003, 0.2674], ["H", 0.8407, 0.588, 0.2984], ["H", 0.3442, 0.2153, 0.8324], ["H", 0.9047, 0.782, 0.9045], ["H", 0.3385, 0.6213, 0.852], ["H", 0.2826, 0.0213, 0.8702]]}, "structure_after_r2scan": {"lattice_angstrom": [[11.424, 0.0, 0.0], [-5.712, 9.894, 0.0], [0.0, 0.0, 23.969]], "sites_fractional": [["W", 0.1318, 0.6098, 0.0569], ["Se", 0.798, 0.2765, 0.9868], ["Se", 0.7974, 0.276, 0.1266], ["W", 0.2985, 0.9445, 0.0559], ["Se", 0.9657, 0.6088, 0.9877], ["Se", 0.9652, 0.6097, 0.1269], ["W", 0.1319, 0.1111, 0.0564], ["Se", 0.7992, 0.7785, 0.9874], ["Se", 0.7983, 0.7762, 0.1262], ["W", 0.298, 0.4439, 0.0558], ["Se", 0.9657, 0.1109, 0.9867], ["Se", 0.9664, 0.111, 0.1267], ["W", 0.464, 0.7759, 0.0563], ["Se", 0.1304, 0.4434, 0.9865], ["Se", 0.1319, 0.443, 0.1263], ["W", 0.4653, 0.2797, 0.0541], ["Se", 0.1309, 0.944, 0.9869], ["Se", 0.1326, 0.9446, 0.1263], ["W", 0.6313, 0.6105, 0.0559], ["Se", 0.2965, 0.2774, 0.9853], ["Se", 0.2999, 0.2783, 0.1253], ["W", 0.8001, 0.9448, 0.0568], ["Se", 0.4646, 0.6108, 0.9859], ["Se", 0.4645, 0.6096, 0.1258], ["W", 0.6309, 0.1106, 0.0566], ["Se", 0.2972, 0.7762, 0.9867], ["Se", 0.2988, 0.7779, 0.1259], ["W", 0.7984, 0.4434, 0.0567], ["Se", 0.4658, 0.1105, 0.9857], ["Se", 0.4642, 0.1158, 0.1236], ["W", 0.9658, 0.7767, 0.0569], ["Se", 0.6346, 0.4461, 0.9855], ["Se", 0.6304, 0.4438, 0.1254], ["W", 0.9648, 0.2765, 0.0566], ["Se", 0.6319, 0.9434, 0.9877], ["Se", 0.6316, 0.9427, 0.1259], ["Mg", 0.3114, 0.0484, 0.5592], ["O", 0.9417, 0.4491, 0.7386], ["O", 0.482, 0.8664, 0.8628], ["Ta", 0.088, 0.0758, 0.7622], ["O", 0.7087, 0.989, 0.7651], ["Ta", 0.3223, 0.8197, 0.8308], ["O", 0.7947, 0.9736, 0.5146], ["O", 0.8641, 0.7015, 0.7733], ["O", 0.2623, 0.2277, 0.7809], ["O", 0.8092, 0.1463, 0.4322], ["Ta", 0.0289, 0.8021, 0.8081], ["O", 0.4714, 0.9984, 0.2219], ["O", 0.1959, 0.4399, 0.7643], ["Mg", 0.9484, 0.4477, 0.3157], ["Ta", 0.3295, 0.6789, 0.635], ["O", 0.1169, 0.8915, 0.3571], ["O", 0.9791, 0.3638, 0.6282], ["O", 0.7339, 0.9347, 0.3708], ["O", 0.3005, 0.9995, 0.6465], ["O", 0.3132, 0.9062, 0.5056], ["O", 0.0061, 0.4092, 0.3864], ["O", 0.5776, 0.3642, 0.4476], ["O", 0.145, 0.2237, 0.6921], ["O", 0.595, 0.5518, 0.3709], ["O", 0.5523, 0.8923, 0.5359], ["O", 0.8156, 0.373, 0.4774], ["O", 0.664, 0.722, 0.8426], ["O", 0.9577, 0.7408, 0.8805], ["Ta", 0.2918, 0.6627, 0.3418], ["O", 0.3344, 0.5184, 0.6687], ["O", 0.8231, 0.5129, 0.3097], ["O", 0.9073, 0.3069, 0.2579], ["Ta", 0.2218, 0.0916, 0.3558], ["O", 0.5922, 0.1247, 0.6578], ["O", 0.3959, 0.7948, 0.2897], ["Mg", 0.5609, 0.2953, 0.6484], ["O", 0.0117, 0.0724, 0.5941], ["Ta", 0.2295, 0.3002, 0.5119], ["O", 0.1292, 0.9287, 0.7414], ["Ta", 0.0385, 0.2198, 0.6323], ["O", 0.4267, 0.2025, 0.8538], ["Ta", 0.7745, 0.9428, 0.6998], ["O", 0.504, 0.2281, 0.5693], ["O", 0.678, 0.7508, 0.726], ["Mg", 0.0819, 0.5023, 0.8012], ["O", 0.1873, 0.3469, 0.5836], ["O", 0.8302, 0.772, 0.5697], ["O", 0.1016, 0.5488, 0.4894], ["O", 0.2432, 0.9185, 0.8629], ["O", 0.4167, 0.4071, 0.5448], ["O", 0.7016, 0.0694, 0.2883], ["Mg", 0.6563, 0.8899, 0.8423], ["Ta", 0.6321, 0.3023, 0.508], ["O", 0.0743, 0.7612, 0.4591], ["O", 0.9731, 0.1472, 0.7776], ["Ta", 0.398, 0.4604, 0.3766], ["O", 0.6323, 0.7768, 0.2702], ["O", 0.2104, 0.1322, 0.5174], ["O", 0.5454, 0.122, 0.4733], ["Ta", 0.6787, 0.0488, 0.4942], ["O", 0.4109, 0.3446, 0.6678], ["O", 0.4667, 0.0188, 0.3471], ["O", 0.3583, 0.2921, 0.3512], ["O", 0.9597, 0.3432, 0.8458], ["Ta", 0.6677, 0.6332, 0.7814], ["Ta", 0.6621, 0.7585, 0.3426], ["O", 0.3872, 0.9171, 0.7646], ["Ta", 0.5663, 0.2656, 0.7989], ["Ta", 0.3072, 0.3902, 0.735], ["O", 0.8396, 0.7806, 0.3449], ["O", 0.2659, 0.704, 0.5693], ["O", 0.1126, 0.8681, 0.5699], ["O", 0.6972, 0.8728, 0.6307], ["O", 0.771, 0.4107, 0.6405], ["O", 0.939, 0.671, 0.6624], ["O", 0.5583, 0.9505, 0.4274], ["Ta", 0.8446, 0.1777, 0.8182], ["Ta", 0.979, 0.381, 0.4593], ["O", 0.4728, 0.6768, 0.3725], ["O", 0.7079, 0.4922, 0.5378], ["O", 0.1284, 0.6082, 0.3083], ["O", 0.2689, 0.4808, 0.3349], ["O", 0.7163, 0.2669, 0.3611], ["O", 0.2568, 0.6255, 0.847], ["O", 0.1624, 0.625, 0.6717], ["Ta", 0.9581, 0.7845, 0.4039], ["O", 0.0584, 0.2692, 0.483], ["O", 0.3169, 0.0728, 0.4178], ["O", 0.6184, 0.6858, 0.4976], ["O", 0.4736, 0.5096, 0.7687], ["O", 0.1224, 0.7039, 0.8], ["Ta", 0.6655, 0.0887, 0.3612], ["Mg", 0.911, 0.0452, 0.4137], ["O", 0.6594, 0.4497, 0.7926], ["Ta", 0.8126, 0.6106, 0.5965], ["Mg", 0.9979, 0.9457, 0.5335], ["O", 0.8534, 0.127, 0.6652], ["O", 0.4377, 0.8462, 0.6672], ["O", 0.7268, 0.1858, 0.5478], ["Ta", 0.3502, 0.9512, 0.2765], ["O", 0.0361, 0.9759, 0.8283], ["O", 0.08, 0.1168, 0.3707], ["O", 0.2924, 0.0811, 0.2837], ["Mg", 0.7728, 0.2264, 0.6263], ["Ta", 0.4526, 0.4839, 0.6147], ["O", 0.9684, 0.6002, 0.5665], ["O", 0.4753, 0.6622, 0.5935], ["O", 0.8253, 0.6072, 0.4228], ["Ta", 0.3867, 0.9554, 0.4336], ["Ta", 0.1278, 0.7232, 0.5257], ["O", 0.1842, 0.8146, 0.2476], ["Mg", 0.7033, 0.4377, 0.3748], ["Ta", 0.9653, 0.5062, 0.6682], ["Mg", 0.5796, 0.9076, 0.2449], ["O", 0.945, 0.906, 0.4513], ["Ta", 0.4334, 0.0067, 0.6918], ["Mg", 0.6622, 0.5607, 0.4659], ["O", 0.4827, 0.1895, 0.7318], ["O", 0.3256, 0.4156, 0.4483], ["O", 0.2929, 0.7766, 0.4013], ["Mg", 0.0858, 0.8731, 0.6568], ["Ta", 0.6572, 0.809, 0.5529], ["O", 0.7953, 0.0607, 0.8751], ["O", 0.6357, 0.5554, 0.6325], ["O", 0.9446, 0.9574, 0.7031], ["O", 0.6829, 0.203, 0.8108], ["H", 0.1434, 0.7232, 0.2648], ["H", 0.929, 0.3324, 0.2193], ["H", 0.8221, 0.2175, 0.2606], ["H", 0.8483, 0.6004, 0.2947], ["H", 0.3532, 0.2161, 0.8395], ["H", 0.907, 0.7714, 0.9023], ["H", 0.317, 0.5999, 0.864], ["H", 0.2958, 0.015, 0.8713]]}, "definitions": "The barrier for holes is the channel's valence edge less the insulator's, and that for electrons is the insulator's conduction edge less the channel's. By our own rule, the glass's valence edge passes over one filled level for every 20 anions, which in oxides usually puts it 0.2 to 0.7 eV under the highest, and with nitrogen can put it further. Its conduction edge passes over up to as many empty levels that are spread over fewer than ten atoms.", "run_times": ["r²SCAN and HSE06 on the channel in our DFT code, 2 runs (3 to 12 atoms): 24 to 45 s each on 16 vCPUs (AMD EPYC, Intel Xeon).", "melt, quench and vibrations of the glass with PET-MAD, 6 runs (104 atoms): 2,149 to 2,491 s each on 4 vCPUs (AMD EPYC).", "r²SCAN relaxation of the glass in our DFT code, 6 runs (104 atoms): 191 to 600 s each on 16 vCPUs (AMD EPYC, Intel Xeon).", "levels of the glass in our DFT code, once with HSE06 and twice with dielectric-dependent PBE0, 6 runs (104 atoms): 211 to 455 s each on 16 vCPUs (AMD EPYC, Intel Xeon).", "melt and quench of the film with PET-MAD, 16 runs (134 atoms): 938 to 2,247 s each on 4 vCPUs (AMD EPYC, Intel Xeon).", "relaxation of the sheet on the film with PET-MAD and D3, 16 runs (170 atoms): 313 to 1,190 s each on 4 vCPUs (AMD EPYC, Intel Xeon).", "r²SCAN+rVV10 relaxation of the stack in our DFT code, 16 runs (170 atoms): 83 to 154 s each on 16 vCPUs (AMD EPYC)."]}